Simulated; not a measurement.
{"reaction": "LaCp3(PH3) → LaCp3 + PH3", "what": "Loss of PH3 from tris(cyclopentadienyl)(phosphine)lanthanum as a neutral molecule, in the gas", "ligands": {"Cp": "cyclopentadienyl", "PH3": "phosphine"}, "about": "Each species is calculated as one uncharged molecule in vacuum, in its lowest form found, whatever its form in a real solid, liquid or vapour. Molecules are chosen to fill series, and some have never been made.", "series": ["Loss of L from LaCp3L as a neutral molecule, in the gas"], "method": {"program": "The DFT code, in Gaussian basis sets, with all electrons and scalar relativity (X2C).", "structures": "Shapes, conformers and spins were searched with the learned potential OrbMol-v2. The lowest few of each spin were then relaxed in PBE0-D3(BJ), which also gave the harmonic vibrations. That used x2c-TZVPPall on C and H, and the energies' basis on other atoms.", "energies": "Single points on those structures, each with a search for lower electronic states, in x2c-TZVPPall (quadruple zeta from K on) with added diffuse functions, and with no counterpoise correction. Open shells are unrestricted, and so is a singlet where that lowers it. Each species has the spin that is lowest in ωB97M-V, which is the main method. ωB97M(2) is a double hybrid.", "CCSD(T)": "On restricted Hartree–Fock orbitals, in x2c-TZVPPall, plus MP2's change on going to x2c-QZVPPall with added diffuse functions. Hf to Hg instead have cc-pwCVTZ-PP and cc-pwCVQZ-PP, with core potentials. The valence is correlated, with any shells just under it, and the rest is frozen. It isn't extrapolated to a complete basis.", "thermal_terms": "An ideal gas at 1 bar, of rigid rotors with PBE0-D3(BJ)'s unscaled harmonic vibrations. The entropy of modes under about 100 cm⁻¹ is damped by Grimme's formula. Only one conformer counts, so entropies and free energies of floppy molecules are rough. All the methods share these terms, and the spin–orbit shift.", "charges_and_bond_orders": "Intrinsic charges and spin populations come from the DFT code's own form of intrinsic atomic orbitals, and bond orders are Wiberg–Mayer indices in similar orbitals.", "spin_orbit_coupling": "Its shift is that of self-consistent two-component PBE0, in a triple-zeta basis with spin–orbit core potentials on heavy atoms. A light degenerate radical has its first-order lowering instead, and a free F, Cl or Br atom has its hydride's shift plus that lowering (an atom's from the DFT code's built-in PBE atom)."}, "check_against_measurements": "This reaction counts as unchecked, as the check had too few cases like it. On 25 measured binding enthalpies of neutral ligands (mostly CO on transition metals, and amines and ethers on group 13), ωB97M-V is off by a mean of 13 kJ/mol (12%), and misses the marks that were set beforehand.", "check_of_the_search": "Of 139 random reactions that were searched again, with 2.5 times the effort and other random starts, 0 of 263 species and 2 of 32 saddles came out over 4 kJ/mol lower. The largest fall in a barrier was 41 kJ/mol (13%). The reaction enthalpies moved by a mean of 0.1 kJ/mol (0.04%). That leaves out 1 whose repeat hadn't ended.", "products_less_reactants": {"enthalpy_at_298_K_kJ_per_mol": {"ωB97M-V": 47.6, "PBE0-D3(BJ)": 51.1, "r²SCAN-D4": 48.0, "ωB97M(2)": 50.7, "CCSD(T)": 49.8}, "agreement": "The 5 values agree on its sign. They span 4 kJ/mol, or 7% of ωB97M-V's.", "its_parts_kJ_per_mol": {"ωB97M-V electronic energy": 53.8, "spin–orbit shift": 0.0, "PBE0-D3(BJ) zero-point energy": -6.5, "heating to 298 K": 0.3}, "PBE0-D3(BJ)_entropy_at_298_K_J_per_mol_K": 139, "ωB97M-V_Gibbs_energy_at_1_bar_kJ_per_mol": {"298 K": 6, "500 K": -23, "700 K": -52}, "D3(BJ)_dispersion's_part_of_PBE0's_value_kJ_per_mol": 20.4}, "the_broken_bond_in_PBE0-D3(BJ)": {"ligand": "PH3", "distances_Å": {"La–P": 3.077}, "bond_order": 0.41, "relaxed_force_constant_N_per_m": 40, "ligand's_intrinsic_charge_e": 0.19, "ligand's_Bader_charge_e": 0.04, "electronic_energy_to_part_the_unrelaxed_fragments_kJ_per_mol": 61, "their_relaxation_afterwards_kJ_per_mol": {"the rest": -2, "the ligand": -2}}, "ceilings_on_the_rate": {"method": "A rough ceiling, as no path was searched: the equilibrium constant, times the rate at which the two products would rejoin if every collision of hard spheres 5 Å across did so, and at most kT/h. A barrier to rejoining, a change of spin or the need to line up makes the real rate lower, perhaps by powers of ten. It's the forward rate alone, in the high-pressure limit, so a small molecule at a reactor's pressure can be far slower, and a surface far faster. The rates aren't checked against measurements, and an error of 10 kJ/mol changes one 8-fold at 300 °C. The methods share their entropies, whose error can be tenfold too, and isn't in the spread.", "200 °C": {"log10_of_the_rate_per_s": {"ωB97M-V": 12.0, "PBE0-D3(BJ)": 11.6, "r²SCAN-D4": 11.9, "ωB97M(2)": 11.6, "CCSD(T)": 11.7}, "spread_across_methods_in_powers_of_ten": 0.4, "in_ωB97M-V": {"set_by": "the products' parting", "ΔH_kJ_per_mol": 45, "log10_of_the_prefactor_of_exp(−ΔH/RT)_per_s": 16.9}}, "300 °C": {"log10_of_the_rate_per_s": {"ωB97M-V": 12.9, "PBE0-D3(BJ)": 12.5, "r²SCAN-D4": 12.8, "ωB97M(2)": 12.6, "CCSD(T)": 12.7}, "spread_across_methods_in_powers_of_ten": 0.3, "in_ωB97M-V": {"set_by": "the products' parting", "ΔH_kJ_per_mol": 43, "log10_of_the_prefactor_of_exp(−ΔH/RT)_per_s": 16.8}}, "400 °C": "In every method it's at the cap that kT/h sets, 10^13.1 per s, so the energies don't limit it."}, "species": [{"species": "LaCp3(PH3)", "name": "tris(cyclopentadienyl)(phosphine)lanthanum", "formula": "C15H18LaP", "spin": "singlet", "starts_relaxed": {"by the learned potential": 48, "by DFT, until clearly higher": 2}, "in_PBE0-D3(BJ)": {"bonds_to_the_centre": [{"ligand": "Cp", "count": 3, "binds": "by 5 of its 5 possible donor atoms", "distances_Å": {"La–C": [2.811, 2.814, 2.834, 2.847, 2.853]}, "sum_of_those_bonds'_orders": 1.03, "ligand's_intrinsic_charge_e": -0.39}, {"ligand": "PH3", "count": 1, "distances_Å": {"La–P": 3.077}, "bond_order": 0.41, "relaxed_force_constant_N_per_m": 40, "ligand's_intrinsic_charge_e": 0.19}], "angles_degrees": {"Cp–La–Cp": [119], "Cp–La–P": [95]}, "centre's_charge_e": {"intrinsic": 0.98, "Bader": 1.84}, "dipole_moment_D": 2.59, "highest_filled_level_eV": -5.78, "orbital_gap_eV": 5.13, "zero_point_energy_kJ_per_mol": 726.8, "entropy_at_298_K_J_per_mol_K": 572, "strongest_harmonic_infrared_bands_[cm⁻¹,km/mol]": [[256, 43], [779, 556], [788, 159], [993, 58], [1039, 88]], "atoms_Å": "La 0.000 0.000 0.000; C 0.563 -2.671 -0.682; C 0.532 -2.662 0.730; C -0.805 -2.484 1.135; C -1.595 -2.365 -0.021; C -0.748 -2.482 -1.146; H 1.441 -2.806 -1.295; H 1.379 -2.806 1.385; H -1.160 -2.446 2.153; H -2.672 -2.268 -0.043; H -1.058 -2.450 -2.181; C 2.102 0.422 -1.819; C 1.839 1.701 -1.282; C 0.595 2.131 -1.772; C 0.091 1.121 -2.622; C 1.025 0.071 -2.656; H 2.992 -0.168 -1.650; H 2.485 2.253 -0.615; H 0.118 3.075 -1.553; H -0.822 1.173 -3.199; H 0.934 -0.842 -3.224; C 0.216 2.305 1.658; C -1.118 1.893 1.819; C -1.118 0.666 2.519; C 0.217 0.322 2.787; C 1.044 1.330 2.246; H 0.548 3.209 1.171; H -1.993 2.453 1.517; H -1.991 0.101 2.812; H 0.552 -0.556 3.319; H 2.123 1.367 2.307; P -2.856 0.710 -0.900; H -3.191 2.037 -1.252; H -3.426 0.097 -2.038; H -3.957 0.494 -0.040"}}, {"species": "LaCp3", "name": "tris(cyclopentadienyl)lanthanum", "formula": "C15H15La", "spin": "singlet", "starts_relaxed": {"by the learned potential": 32, "by DFT, until clearly higher": 1}, "in_PBE0-D3(BJ)": {"bonds_to_the_centre": [{"ligand": "Cp", "count": 3, "binds": "by 5 of its 5 possible donor atoms", "distances_Å": {"La–C": [2.808, 2.81, 2.814, 2.815, 2.832]}, "sum_of_those_bonds'_orders": 1.06, "ligand's_intrinsic_charge_e": -0.38}], "angles_degrees": {"Cp–La–Cp": [120]}, "centre's_charge_e": {"intrinsic": 1.15, "Bader": 1.88}, "dipole_moment_D": 0.01, "highest_filled_level_eV": -5.94, "orbital_gap_eV": 4.54, "zero_point_energy_kJ_per_mol": 657.5, "entropy_at_298_K_J_per_mol_K": 501, "strongest_harmonic_infrared_bands_[cm⁻¹,km/mol]": [[230, 32], [263, 60], [783, 587], [793, 90], [1039, 93]], "atoms_Å": "La 0.000 0.000 0.000; C -1.678 0.941 -2.046; C -0.981 -0.130 -2.630; C 0.368 0.259 -2.779; C 0.499 1.575 -2.300; C -0.761 1.994 -1.834; H -2.733 0.961 -1.811; H -1.404 -1.080 -2.923; H 1.156 -0.336 -3.221; H 1.406 2.159 -2.287; H -0.994 2.967 -1.423; C 2.585 -0.332 1.067; C 2.692 0.777 0.198; C 1.975 1.843 0.767; C 1.424 1.395 1.987; C 1.813 0.057 2.177; H 3.047 -1.299 0.923; H 3.238 0.803 -0.733; H 1.873 2.835 0.350; H 0.839 1.990 2.676; H 1.560 -0.564 3.022; C -1.232 -2.513 0.309; C -2.313 -1.632 0.126; C -2.390 -0.798 1.256; C -1.367 -1.179 2.152; C -0.651 -2.237 1.567; H -0.924 -3.291 -0.376; H -2.965 -1.597 -0.734; H -3.130 -0.027 1.427; H -1.177 -0.741 3.121; H 0.187 -2.757 2.007"}}, {"species": "PH3", "name": "phosphine", "formula": "H3P", "smiles": "P", "spin": "singlet"}], "run_times": ["search over shapes, conformers and spins, with the learned potential OrbMol-v2, 3 runs (4 to 35 atoms): 8 to 516 s each on 4 vCPUs (AMD EPYC).", "PBE0-D3(BJ) relaxations and vibrations, in the DFT code, 2 runs (31 to 35 atoms): 278 to 811 s each on 16 vCPUs (AMD EPYC).", "single points in four functionals, with PBE0's charges and bond orders, in the DFT code, 2 runs (31 to 35 atoms): 197 to 477 s each on 16 vCPUs (AMD EPYC, Intel Xeon).", "PBE0-D3(BJ) relaxations and vibrations, in the DFT code (4 atoms): 8 s on 4 vCPUs (AMD EPYC).", "single points in four functionals, with PBE0's charges and bond orders, in the DFT code (4 atoms): 8 s on 4 vCPUs (AMD EPYC).", "PBE0 single points without and with spin–orbit coupling, in the DFT code, 2 runs (31 to 35 atoms): 15 to 59 s each on 16 vCPUs (AMD EPYC).", "CCSD(T) in a triple-zeta basis, and MP2 in a quadruple-zeta one, in the DFT code, 2 runs (31 to 35 atoms): 145 to 153 s each on one H200.", "PBE0 single points without and with spin–orbit coupling, in the DFT code (4 atoms): 3 s on 4 vCPUs (AMD EPYC).", "CCSD(T) in a triple-zeta basis, and MP2 in a quadruple-zeta one, in the DFT code (4 atoms): 4 s on 4 vCPUs (AMD EPYC).", "PBE0-D3(BJ) single points of the two unrelaxed fragments, in the DFT code (31 atoms): 42 s on 16 vCPUs (AMD EPYC)."]}